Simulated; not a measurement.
{"formula": "YCuW2O8", "space_group": "P2/c", "property": "electronic permittivity and Born charges", "method": {"name": "HSE06 perturbation theory, with the ions held, on the structure from r²SCAN", "program": "dft", "known_error": "In our tests of HSE06 on 19 crystals without moments, the electronic permittivity was typically 2% from the measured one, and at worst 35% too low."}, "notes": ["The indices and the reflectance, at normal incidence, hold well below the gap and above the vibrations, and the polarisability is by Clausius and Mossotti's relation. A single permittivity is a mean over directions, and the single index and the reflectance follow from the mean electronic permittivity. The principal indices are listed lowest first, and the birefringence is their spread.", "Tensors have x along a and y in the plane of a and b, and a Born tensor is that of the atom at its site's listed position, with a row for each direction of the field. An element's sites are numbered in the structure's order.", "The structure's stability wasn't tested in HSE06.", "The values leave out spin–orbit coupling.", "The remaining notes are on the crystal's structure and ground state.", "r²SCAN binds monovalent Cu in oxides too weakly against divalent Cu and the metal, by about 0.1 eV for each Cu atom in our test against measurement. So it makes Cu₂O unstable against CuO and Cu, though the real one is stable.", "r²SCAN puts Cu's and Ag's filled d levels too high, so such a compound's gap is typically 0.8 to 1.5 eV too narrow, and can close."], "caution": "Some of these results are doubtful; see the notes after them.", "values": {"electronic_permittivity": 4.95, "refractive_index": 2.23, "principal_refractive_indices": [2.075, 2.237, 2.354], "birefringence": 0.279, "reflectance_below_the_gap": 0.144, "electronic_polarisability_Å3_per_formula_unit": 19.9, "electronic_permittivity_tensor": [[5.36, 0, -0.26], [0, 4.31, 0], [-0.26, 0, 5.19]], "born_charges_e": [{"site": "Y", "mean": 4.62, "tensor": [[3.88, 0, -0.27], [0, 4.36, 0], [-0.34, 0, 5.62]]}, {"site": "Cu", "mean": 1.0, "tensor": [[0.91, 0, 0.22], [0, 0.93, 0], [0.3, 0, 1.17]]}, {"site": "W", "mean": 5.94, "tensor": [[6.84, -0.27, -0.48], [-0.3, 5.55, 0.07], [-0.09, -0.21, 5.42]]}, {"site": "O1", "mean": -2.09, "tensor": [[-2.93, -1.2, -0.55], [-0.89, -1.66, 0.04], [-0.36, 0.08, -1.69]]}, {"site": "O2", "mean": -2.25, "tensor": [[-1.88, -0.47, 1.3], [-0.54, -2.01, 1.18], [1.3, 1.2, -2.86]]}, {"site": "O3", "mean": -1.96, "tensor": [[-1.41, 0.66, 0.74], [0.4, -2.36, -1.28], [0.34, -1.41, -2.11]]}, {"site": "O4", "mean": -2.44, "tensor": [[-3.01, 0.67, -0.97], [0.65, -2.17, -0.43], [-1.17, -0.46, -2.15]]}]}, "structure": {"cell": {"a": 4.982, "b": 5.895, "c": 10.889, "beta": 113.73}, "sites": [["Y", "2e", 0, 0.1869, 0.25], ["Cu", "2f", 0.5, 0.7762, 0.25], ["W", "4g", 0.235, 0.323, 0.9833], ["O", "4g", 0.1502, 0.4164, 0.6138], ["O", "4g", 0.2122, 0.1317, 0.1064], ["O", "4g", 0.2734, 0.1358, 0.8612], ["O", "4g", 0.3498, 0.3869, 0.4067]], "relaxed_in": "r²SCAN", "starting_structure": "a measured one from the Crystallography Open Database"}, "ground_state": {"method": "r²SCAN", "program": "dft", "energy_above_hull_meV_per_atom": 16, "magnetic_order": "none"}, "notes_on_the_results": {"notes": ["Where the gap without exact exchange is narrow or closed, as it is here, HSE06's electronic permittivity can be far off."]}, "run_times": {"this_property": ["HSE06 single point (24 atoms, 30 k-points): 36 s on 16 vCPUs (AMD EPYC).", "HSE06 DFPT permittivity and Born charges with their ground state (24 atoms, 30 k-points, further k-points of its own for the field's response): 2.7 min on 32 vCPUs (Intel Xeon).", "Together these used 95 vCPU-minutes."]}}